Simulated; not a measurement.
{"formula": "Ca3Au4Sn4", "space_group": "Immm", "property": "electric field gradients and quadrupole couplings", "method": {"name": "r²SCAN", "program": "dft", "known_error": "These runs use's own PAW data, which differ from the ground state's."}, "notes": ["The gradients are for atoms at rest. Vzz is the tensor's principal value of largest size. A coupling is the size of eQVzz/h, for the isotope's tabulated quadrupole moment Q (Stone, IAEA, INDC(NDS)-0833, 2021). A site's number counts its element's sites in the structure's order.", "Spin–orbit coupling is left out, which can move the gradients at and beside Au and Sn. In our tests it moved some heavy elements' by next to nothing, and Bi's in Bi₂Se₃ by over half."], "caution": "Some of these results are doubtful; see the notes after them.", "values": {"sites": {"Ca1": {"Vzz_1e21_V_per_m2": 1.15, "asymmetry": 0.22, "isotope": "43Ca", "quadrupole_coupling_size_MHz": 1.13, "highest_NQR_line_MHz": 0.242}, "Ca2": {"Vzz_1e21_V_per_m2": 1.84, "asymmetry": 0.67, "isotope": "43Ca", "quadrupole_coupling_size_MHz": 1.81, "highest_NQR_line_MHz": 0.37}, "Au1": {"Vzz_1e21_V_per_m2": 27.5, "asymmetry": 0.36, "Vzz_axis": "along a", "isotope": "197Au", "quadrupole_coupling_size_MHz": 364, "highest_NQR_line_MHz": 186}, "Au2": {"Vzz_1e21_V_per_m2": -6.36, "asymmetry": 0.5, "Vzz_axis": "along a", "isotope": "197Au", "quadrupole_coupling_size_MHz": 84.2, "highest_NQR_line_MHz": 43.8}, "Sn": {"Vzz_1e21_V_per_m2": 5.02, "asymmetry": 0.54}}}, "structure": {"cell": {"a": 4.358, "b": 7.746, "c": 15.641}, "sites": [["Ca", "2a", 0, 0, 0], ["Ca", "4j", 0.5, 0, 0.3798], ["Au", "4h", 0, 0.1825, 0.5], ["Au", "4i", 0, 0, 0.2228], ["Sn", "8l", 0, 0.3014, 0.336]], "relaxed_in": "r²SCAN", "starting_structure": "a calculated one from the Alexandria database"}, "ground_state": {"method": "r²SCAN", "program": "dft", "energy_above_hull_meV_per_atom": 82, "magnetic_order": "none"}, "notes_on_the_results": {"notes": ["By Löwdin's projections in the DFT code, Au1's d orbitals hold 9.66 electrons, and dxy + dx²−y² − (dxz + dyz)/2 − dz² is −0.03, with z along the axis of Vzz; Au2's d orbitals hold 9.60 electrons, and dxy + dx²−y² − (dxz + dyz)/2 − dz² is +0.02, with z along the axis of Vzz. These counts move charge from anions to cations, so they compare only between sites with like neighbours, and to about 0.03 electron. A positive imbalance makes Vzz more positive, but uneven p orbitals, which aren't counted, often outweigh it.", "The gradient at Au1 and Au2 is less sure than the known error says. Those of linear gold(I) were 11 to 38% too small, and those of square-planar gold(III) up to 1.9 mm/s off, most of all where the measured one is near zero.", "At Ca1, Ca2 and Sn, a coarser mesh of k-points may change the gradient by up to a quarter, or by 0.04 × 10²¹ V/m² where it is small."]}, "run_times": {"this_property": ["r²SCAN single point with electric field gradients (11 atoms, 800 k-points): 2.4 min on 4 vCPUs (Intel Xeon).", "r²SCAN single point with electric field gradients on a coarser k-mesh as a check (11 atoms, 384 k-points): 45 s on 4 vCPUs (Intel Xeon).", "r²SCAN single point (11 atoms, 384 k-points): 17 s on 16 vCPUs (AMD EPYC).", "Together these used 17 vCPU-minutes."]}}